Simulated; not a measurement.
{"formula": "Ca2BrClF2", "space_group": "P4mm", "property": "lattice thermal conductivity", "of": {"temperature_K": 600}, "method": {"name": "the phonons' Boltzmann equation with three-phonon, four-phonon and isotope scattering, and wave-like tunnelling between branches, on forces from r²SCAN+rVV10", "program": "The DFT code, phono3py 4.13 and FourPhonon 1.3, with our own scripts for the force constants", "known_error": "In our test of r²SCAN near 300 K on 7 crystals with such strongly damped phonons, it was typically a factor of 1.4 from the measured value, and mostly too low."}, "notes": ["Br and Cl are ordered here on sites with like surroundings, over which a real sample may mix them at random. The conductivity is the ordered model's. Scattering by disorder is left out, so the disordered alloy's may be several times lower, above all where it mixes unlike masses.", "The conductivity is a mean over directions, for the perfect lattice as it is at 0 K, whether or not that survives to this temperature.", "The force constants were fitted to the forces in 156 randomly displaced supercells, with Born charges found by perturbation theory with r²SCAN.", "The strongest bonds set the cubic forces' share, which says little of a loosely held atom.", "The carriers' medians are weighted by the heat that each mode carries, and that of the free path needn't be the product of the other two. These medians follow whichever modes still carry the heat, so more scattering can raise them.", "The carriers' speed along a direction is only its part that way, and the figures that name no direction are of the mean.", "Branches are counted from the lowest at each wavevector.", "The phonons' mesh has 2,025 wavevectors, and a listed mode's share of the heat is that of all its equivalent wavevectors together. The modes nearest Γ also stand for the longer waves that the mesh misses, so their shares, and those of the lowest frequencies, depend on the mesh. The four-phonon rates are sampled at random, so the lifetime and share of a mode that is scattered mostly that way can be far off.", "Tunnelling between branches is in the conductivity, and is left out of the shares of the heat and of the medians.", "An element's sites are numbered in the order in which the structure lists them.", "Wavevectors q are in the reciprocal axes of the conventional cell.", "The remaining notes are on the crystal's structure and ground state.", "The gap of a halide in r²SCAN+rVV10 is typically 25 to 35% too narrow, by our tests."], "caution": "Some of these results are doubtful; see the notes after them.", "structure": {"cell": {"a": 3.849, "c": 7.374}, "sites": [["Ca", "1a", 0, 0, 0], ["Ca", "1b", 0.5, 0.5, 0.3581], ["Br", "1a", 0, 0, 0.5437], ["Cl", "1b", 0.5, 0.5, 0.8558], ["F", "2c", 0.5, 0, 0.1845]], "relaxed_in": "r²SCAN+rVV10", "starting_structure": "a calculated one, made by putting other elements into a structure from the Materials Project or the Crystallography Open Database and relaxing it with the learned potential PET-OMat"}, "values": {"conductivity_W_per_m_K": 1.8, "conductivity_by_axis_W_per_m_K": {"a": 2.2, "b": 2.2, "c": 0.89}, "isotopically_pure_conductivity_W_per_m_K": 1.8, "conductivity_in_100_nm_grains_W_per_m_K": 1.6, "conductivity_by_axis_within_one_100_nm_grain_W_per_m_K": {"a": 2.0, "b": 2.0, "c": 0.79}, "frequency_below_which_heat_is_carried_in_100_nm_grains_cm-1": {"50%": 80, "90%": 260}, "percent_of_heat_by_the_lowest_three_branches_in_100_nm_grains": 63, "lattice_thermal_diffusivity_mm2_per_s": 0.8, "isochoric_heat_capacity_MJ_per_m3_K": 2.22, "heat_carriers": {"median_free_path_nm": 3.9, "median_speed_km_per_s": 2.7, "median_lifetime_ps": 1.6, "percent_of_heat_capacity_that_carries_half_the_heat": 3.0}, "heat_carriers_along_the_best_direction": {"median_speed_km_per_s": 2.0, "median_lifetime_ps": 1.5, "percent_of_heat_capacity_that_carries_half_the_heat": 2.3}, "heat_carriers_along_the_worst_direction": {"median_speed_km_per_s": 1.6, "median_lifetime_ps": 2.1, "percent_of_heat_capacity_that_carries_half_the_heat": 0.89}, "frequency_below_which_heat_is_carried_cm-1": {"50%": 74, "90%": 251}, "percent_of_heat_by_frequency_cm-1": {"0 to 50": 32, "50 to 100": 33, "100 to 150": 13, "150 to 200": 7, "200 to 250": 5, "250 to 300": 5, "300 to 350": 4, "over 350": 2}, "percent_of_heat_by_branch": {"1": 26, "2": 20, "3": 21, "4": 4, "5": 4, "6": 4, "7 to 18": 22}, "modes_that_carry_the_most_heat": [{"branch": 3, "at": "q = (1/15, 0, 0)", "equivalent_wavevectors": 4, "frequency_cm-1": 32, "speed_km_per_s": 5.5, "lifetime_ps": 13, "percent_of_heat": 3.9}, {"branch": 3, "at": "q = (1/15, 0, 1/9)", "equivalent_wavevectors": 8, "frequency_cm-1": 39, "speed_km_per_s": 5.2, "lifetime_ps": 5.8, "percent_of_heat": 2.5}, {"branch": 1, "at": "q = (1/15, 0, 1/9)", "equivalent_wavevectors": 8, "frequency_cm-1": 16, "speed_km_per_s": 2.5, "lifetime_ps": 18, "percent_of_heat": 1.8}, {"branch": 3, "at": "q = (0, 0, 1/9)", "equivalent_wavevectors": 2, "frequency_cm-1": 16, "speed_km_per_s": 3.2, "lifetime_ps": 36, "percent_of_heat": 1.5}, {"branch": 2, "at": "q = (1/15, 0, 0)", "equivalent_wavevectors": 4, "frequency_cm-1": 18, "speed_km_per_s": 3.1, "lifetime_ps": 13, "percent_of_heat": 1.3}, {"branch": 3, "at": "q = (1/15, 1/15, 1/9)", "equivalent_wavevectors": 8, "frequency_cm-1": 50, "speed_km_per_s": 5.0, "lifetime_ps": 3.6, "percent_of_heat": 1.3}, {"branch": 2, "at": "q = (1/15, 1/15, 0)", "equivalent_wavevectors": 4, "frequency_cm-1": 27, "speed_km_per_s": 3.2, "lifetime_ps": 15, "percent_of_heat": 1.3}, {"branch": 2, "at": "q = (1/15, 0, 1/9)", "equivalent_wavevectors": 8, "frequency_cm-1": 24, "speed_km_per_s": 3.1, "lifetime_ps": 8.0, "percent_of_heat": 1.2}], "heat_capacity_weighted_anharmonic_linewidth_percent_of_frequency": 5.9, "cubic_forces_at_classical_thermal_displacements_percent_of_harmonic": 24, "four_phonon_percent_of_heat_carrying_phonons_scattering": 15, "tunnelling_percent_of_conductivity": 17}, "ground_state": {"method": "r²SCAN+rVV10", "program": "dft", "energy_above_hull_meV_per_atom": 6, "magnetic_order": "none"}, "notes_on_the_results": {"notes": ["The conductivity would be 17% higher without four-phonon scattering, and 2% lower in the relaxation-time approximation.", "Our own correction for the longest sound waves, which phono3py's mesh samples poorly, gives 7% of the conductivity.", "The grains' walls are taken to scatter every phonon. The conductivity in grains includes 0.30 W/(m K) of tunnelling, which was calculated again with the walls' scattering added to the modes' widths. The values by axis within one grain include tunnelling.", "Tunnelling isn't calculated again for the mean values without four-phonon scattering and with one isotope of each element, but is held at 0.30 W/(m K).", "By the fitted force constants, the lowest optical mode at Γ is 110 cm⁻¹, moving the atoms mostly perpendicular to c, with 60% of its kinetic energy on Br and 25% on Ca (24% on Ca1); and the lowest mode of the waves that double the cell, at Z, is 55 cm⁻¹, moving the atoms mostly along c, with 43% of its kinetic energy on Ca (23% on Ca2 and 21% on Ca1), 24% on Br, 20% on F and 12% on Cl. A mode can be low because its atoms are heavy, so these shares needn't show which atom is held most loosely.", "At 600 K its phonons are strongly damped. Heat then also shifts their frequencies, which is left out, and can change the value by a third or more.", "A separate calculation of its harmonic spectrum, by frozen waves, found no imaginary mode at its own wavevectors.", "The remaining notes are on the crystal's structure and ground state.", "The crystal's strongest bonds, judged by their lengths, formed layers before its relaxation, and now form a three-dimensional network."]}, "run_times": {"this_property": ["Drawing of randomly displaced supercells: 1 s on 4 vCPUs (AMD EPYC).", "r²SCAN+rVV10 single point, 154 runs: from 8 s (18 atoms, 12 k-points) to 28 s (30 atoms, 8 k-points) on 4 vCPUs (Intel Xeon), summing to 44 min.", "r²SCAN+rVV10 single point, 6 runs (30 atoms, 12 k-points): 4 to 12 s each on 16 vCPUs, summing to 39 s.", "r²SCAN DFPT permittivity and Born charges with their ground state (6 atoms, 72 k-points, further k-points of its own for the field's response): 18 s on 4 vCPUs (Intel Xeon).", "phono3py and FourPhonon, phonon Boltzmann transport with three-phonon scattering and randomly sampled four-phonon processes, after a fit of force constants to given forces (6 atoms, 2,025 three-phonon q-points): 4.0 min on 16 vCPUs (AMD EPYC).", "Together these used 4.2 vCPU-hours."]}}